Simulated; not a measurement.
{"formula": "SrBi2Ta2O9", "space_group": "Cmc2_1", "property": "a dopant's or impurity's charge states, levels and formation energy", "of": {"defect": "Sb on Ta's site"}, "series": ["Guests on Ta's site in SrBi2Ta2O9 (Cmc2_1)", "Sb on Ta's site in different crystals"], "results": {"r²SCAN": {"method": {"name": "r²SCAN supercell at one k-point, searched from several starting structures in PBEsol, corrected for its size, and set against HSE06's band edges", "program": "VASP 6.6.1 for the supercells and the alignment of the band edges, and our DFT code for the host's permittivities, gap in HSE06 and competing phases, with our own scripts for the search, the relaxations and the size correction", "known_error": "As it's run here, against 16 measured levels of s and p elements on a site (12 in Si or Ge), this method was 0.09 eV off on average, or 7% of the gap (34% at worst), where guessing mid-gap is 31% off. That passed our mark. It gave no value for 2 more. The tests of the method as it's run here weren't blind: the calculation, and our rules for which values count, were refined after results on those cases had been seen, though nothing was fitted to them. Formation energies were checked only for 8 interstitial 3d metals in Si, and were 0.43 eV (16%) from measured ones on average, and mostly too low.", "formation_energies": "They are VASP's, and aren't shifted to our DFT code's, since no repeat in that code gave one. Only one of the host's elements is set by our DFT code's formation energy of the host. VASP's PAW files here are lighter, and on 247 binary compounds such files' formation energies differed from our DFT code's by 2% on average, but by up to 0.6 eV an ion in oxides."}, "values": {"stable_charges": null, "transition_levels": null, "formation_energy_with_fermi_level_at_valence_band_top_eV": null, "formation_energy_with_fermi_level_in_mid_gap_eV": null}}, "HSE06": {"method": {"name": "HSE06 supercell at one k-point, with the atoms relaxed from where r²SCAN left them after a search in PBEsol, and corrected for its size", "program": "Our DFT code, after the semilocal runs in VASP 6.6.1, with our own scripts for the search, the relaxations and the size correction", "known_error": "As it's run here, against 18 measured levels of s and p elements on a site (13 in Si or Ge), this method was 0.08 eV off on average, or 9% of the gap (36% at worst), and mostly too high, where guessing mid-gap is 32% off. That passed our mark. The tests of the method as it's run here weren't blind: the calculation, and our rules for which values count, were refined after results on those cases had been seen, though nothing was fitted to them."}, "values": {"stable_charges": null, "transition_levels": null}}, "DD-RSH-CAM": {"method": {"name": "DD-RSH-CAM supercell at one k-point, with the atoms relaxed from where r²SCAN left them after a search in PBEsol, and corrected for its size", "program": "Our DFT code, after the semilocal runs in VASP 6.6.1, with our own scripts for the search, the relaxations and the size correction", "known_error": "As it's run here, against 16 measured levels of s and p elements on a site (13 in Si or Ge), this method was 0.10 eV off on average, or 10% of the gap (42% at worst), and mostly too high, where guessing mid-gap is 31% off. That passed our mark. It gave no value for 2 more. The tests of the method as it's run here weren't blind: the calculation, and our rules for which values count, were refined after results on those cases had been seen, though nothing was fitted to them."}, "values": {"stable_charges": null, "transition_levels": null}}}, "agreement": "No functional gave this defect settled charges or levels, so there are none to compare.", "explaining_quantities": {"about": "These are for the first supercell, and the charges that came out stable, except those whose energy is only an estimate. Each functional relaxes from the last one's structure, and stops once it's predicted to gain under 8 meV more (16 in r²SCAN, after its first step), so distances may be a few hundredths of an Å off its own minimum, or still the last one's. One k-point can split bonds that should be equal, by as much as 6% for a soft centre in a narrow gap, and so a splitting of that size doesn't show a real distortion. A guest's move off its site may be false too. Orbitals are Kohn–Sham ones at the supercell's one k-point, which misses the band edges, and count from that functional's own valence-band top with no correction for the cell's charge, so they aren't transition levels. The nearest atoms needn't all be bonded.", "host_band_edges_on_r²SCAN's_structure_with_the_mean_potentials_aligned": {"r²SCAN": {"valence_band_top_eV": 0.0, "conduction_band_bottom_eV": 2.92}, "HSE06": {"valence_band_top_eV": -0.57, "conduction_band_bottom_eV": 3.2}}, "r²SCAN": {"moments_and_shares": "within VASP's atomic spheres", "nearest_atoms_of_the_replaced_atom_Å": {"O": [1.89, 1.95, 1.96, 2.01, 2.03, 2.12]}, "by_charge": {"+2": {"is_settled": false, "nearest_atoms_Å": {"O": [1.89, 1.9, 1.94, 1.96, 2.01, 2.13]}, "guest_off_its_site_Å": 0.27, "largest_move_of_a_host_atom_Å": 0.99, "the_cell's_moment_μB": 0, "highest_filled_orbital": {"eV": 0.0, "percent_on_the_guest": 0}, "lowest_empty_orbital": {"eV": 2.76, "percent_on_the_guest": 1}}, "0": {"is_settled": false, "nearest_atoms_Å": {"O": [1.93, 1.97, 1.97, 1.99, 2.0, 2.01]}, "guest_off_its_site_Å": 0.05, "largest_move_of_a_host_atom_Å": 0.07, "the_cell's_moment_μB": 0, "highest_filled_orbital": {"eV": -0.03, "percent_on_the_guest": 0}, "lowest_empty_orbital": {"eV": 3.25, "percent_on_the_guest": 0}}, "-2": {"is_settled": false, "nearest_atoms_Å": {"O": [2.04, 2.15, 2.15, 2.24, 2.26, 2.44]}, "guest_off_its_site_Å": 0.13, "largest_move_of_a_host_atom_Å": 0.58, "the_cell's_moment_μB": 0, "highest_filled_orbital": {"eV": 2.02, "percent_on_the_guest": 28}, "lowest_empty_orbital": {"eV": 3.32, "percent_on_the_guest": 0}}}}, "HSE06": {"moments_and_shares": "Hirshfeld's and Voronoi's, in our DFT code", "nearest_atoms_of_the_replaced_atom_Å": {"O": [1.88, 1.94, 1.95, 2.01, 2.04, 2.09]}, "by_charge": {"+2": {"is_settled": false, "nearest_atoms_Å": {"O": [1.88, 1.9, 1.93, 1.96, 1.99, 2.14]}, "guest_off_its_site_Å": 0.27, "largest_move_of_a_host_atom_Å": 1.01, "the_cell's_moment_μB": 0, "highest_filled_orbital": {"eV": 0.01, "percent_on_the_guest": 0}, "lowest_empty_orbital": {"eV": 4.13, "percent_on_the_guest": 0}}, "0": {"is_settled": false, "nearest_atoms_Å": {"O": [1.93, 1.97, 1.97, 2.0, 2.0, 2.01]}, "guest_off_its_site_Å": 0.04, "largest_move_of_a_host_atom_Å": 0.07, "the_cell's_moment_μB": 0, "highest_filled_orbital": {"eV": -0.03, "percent_on_the_guest": 0}, "lowest_empty_orbital": {"eV": 4.14, "percent_on_the_guest": 0}}}}, "DD-RSH-CAM": {"moments_and_shares": "Hirshfeld's and Voronoi's, in our DFT code", "nearest_atoms_of_the_replaced_atom_Å": {"O": [1.87, 1.94, 1.94, 2.02, 2.04, 2.08]}, "by_charge": {"+2": {"is_settled": false, "nearest_atoms_Å": {"O": [1.87, 1.88, 1.92, 1.95, 1.97, 2.13]}, "guest_off_its_site_Å": 0.27, "largest_move_of_a_host_atom_Å": 1.03, "the_cell's_moment_μB": 0, "highest_filled_orbital": {"eV": 0.0, "percent_on_the_guest": 0}, "lowest_empty_orbital": {"eV": 4.83, "percent_on_the_guest": 0}}, "0": {"is_settled": false, "nearest_atoms_Å": {"O": [1.91, 1.96, 1.97, 1.98, 1.99, 2.0]}, "guest_off_its_site_Å": 0.05, "largest_move_of_a_host_atom_Å": 0.07, "the_cell's_moment_μB": 0, "highest_filled_orbital": {"eV": -0.02, "percent_on_the_guest": 0}, "lowest_empty_orbital": {"eV": 4.83, "percent_on_the_guest": 0}}, "-2": {"is_settled": false, "nearest_atoms_Å": {"O": [2.0, 2.07, 2.1, 2.3, 2.36, 2.45]}, "guest_off_its_site_Å": 0.18, "largest_move_of_a_host_atom_Å": 0.59, "the_cell's_moment_μB": 0, "highest_filled_orbital": {"eV": 2.13, "percent_on_the_guest": 30}, "lowest_empty_orbital": {"eV": 4.88, "percent_on_the_guest": 0}}}}}, "structure": {"host": {"relaxed_in": "r²SCAN", "relaxed_by": "our DFT code", "cell": {"a": 25.143, "b": 5.553, "c": 5.558}, "sites": [["Sr", "4a", 0, 0.2478, 0], ["Bi", "8b", 0.1999, 0.2819, 0.0875], ["Ta", "8b", 0.0833, 0.2521, 0.4973], ["O", "4a", 0, 0.2068, 0.4833], ["O", "8b", 0.0675, 0.4914, 0.7453], ["O", "8b", 0.0836, 0.0127, 0.2263], ["O", "8b", 0.1567, 0.317, 0.4776], ["O", "8b", 0.2503, 0.0204, 0.2961]], "starting_structure": "a measured one from the Crystallography Open Database"}, "defect_in_r²SCAN": {"supercell_vectors_Å": [[0.0, 0.0, -11.117], [0.0, 11.105, -5.558], [12.571, -2.776, 0.0]], "the_16_nearest_atoms_from_the_guest_by_charge_Å": {"+2, not settled": [["O", 0.53, -1.4, 1.15], ["O", -1.88, -0.17, -0.2], ["O", -0.27, 1.35, 1.36], ["O", 0.24, -1.12, -1.59], ["O", 1.48, 1.14, -0.73], ["O", 0.15, 1.66, -1.33], ["Sr", -1.98, -2.71, -0.07], ["Sr", -1.97, 0.15, 2.81], ["Sr", -1.93, 0.14, -2.89], ["Sr", -1.94, 2.93, -0.04], ["Ta", 0.2, -2.67, 2.74], ["Ta", 0.22, -2.63, -2.89], ["O", -1.86, -2.37, 2.55], ["Ta", 0.19, 2.9, 2.69], ["O", -3.62, 1.46, 1.3], ["Bi", 3.15, 0.36, -2.62]], "0, not settled": [["O", 1.9, 0.34, -0.06], ["O", -0.39, 1.31, 1.41], ["O", 0.08, -1.5, 1.28], ["O", 0.1, -1.32, -1.49], ["O", -0.37, 1.43, -1.35], ["O", -1.99, -0.3, -0.05], ["Sr", -2.06, -0.03, -2.75], ["Sr", -2.06, 2.79, 0.05], ["Sr", -2.05, -2.81, 0.05], ["Sr", -2.05, -0.04, 2.83], ["Bi", 2.94, 0.15, -2.23], ["Ta", 0.05, 2.75, -2.76], ["Ta", 0.04, 2.74, 2.79], ["Ta", 0.05, -2.8, -2.75], ["Bi", 2.95, 2.57, 0.51], ["Ta", 0.05, -2.79, 2.79]], "-2, not settled": [["O", 1.98, 0.48, -0.18], ["O", -0.59, 1.53, -1.39], ["O", 0.0, -1.19, -1.79], ["O", -0.74, 1.49, 1.49], ["O", 0.05, -2.0, 1.06], ["O", -2.41, -0.35, -0.16], ["Sr", -2.22, 0.01, -2.7], ["Sr", -2.21, -2.81, 0.07], ["Sr", -2.25, 2.78, 0.05], ["Sr", -2.24, 0.02, 2.83], ["Bi", 2.82, 0.19, -2.27], ["Bi", 2.84, 2.56, 0.42], ["Ta", -0.13, 2.77, 2.77], ["Ta", -0.1, 2.75, -2.79], ["Ta", -0.1, -2.82, 2.75], ["O", 1.71, 2.38, 2.64]]}}}, "notes": {"on all the methods": ["Charges from +2 to −2 were calculated, in a supercell of 112 atoms whose images lie 11.1 Å apart. There, at one mean-value k-point, away from Γ, VASP relaxed 47 defect structures with PBEsol, and then, with r²SCAN, the best at each charge that the defect held. A relaxation stops, often at its first step in the second functional, once it is predicted to gain under 4 meV more in the first or 8 meV in the second (16 after its first step), and that gain is counted. One that runs out of steps may have up to 50 meV left. The size correction (after Kumagai and Oba) uses a static permittivity of 66 to 85 by axis.", "An electron that might trap itself beside it wasn't sought.", "This Sb has no valence electron left to give once the defect's charge is 0, so at +2 the further holes are on the host's atoms.", "Only the nearest neighbours are listed, so longer bonds may be left out.", "Every value leaves out spin–orbit coupling, which in r²SCAN narrows the host's gap by 0.02 eV (1%).", "The host was relaxed with its symmetry kept. On a coarser k-mesh that both codes took, VASP's gap with the supercell's PAW files differs from our DFT code's in HSE06 by −0.061 eV (−1.6%), and in DD-RSH-CAM by −0.062 eV (−1.4%). The conduction-band bottom is set by our DFT code's gap, so depths below it from VASP's cells would change by as much against VASP's own.", "DD-RSH-CAM's share of exact exchange comes from the electronic permittivity in r²SCAN, and wasn't made self-consistent. Fitted to the screening in the random-phase approximation on r²SCAN's bands, its inverse range is 1.40 Å⁻¹.", "The search can miss a lower structure. In the quickest 59 settled defects of a random sample, twelve further random starting structures at each charge that they held lowered the least energy at some Fermi level by over 0.1 eV in 8, in r²SCAN's first supercell, and by up to 1.3 eV (26% of that gap). This record's search had no such random structures.", "To scale any error here, 0.1 eV is 2.7% of this crystal's gap in HSE06. The tests and other runs of ours that the methods' notes cite mostly used earlier builds of the programs."], "on r²SCAN": ["The band edges are HSE06's, by our DFT code, 3.8 eV apart, with the top placed by VASP. Aligned by the mean electrostatic potential, HSE06's valence-band top lies 0.57 eV below r²SCAN's, and its conduction-band bottom 0.28 eV above r²SCAN's, whose gap is 2.92 eV with the supercell's settings. Unless it is said below, a deep level stays put while those edges move, so its depth changes by that edge's shift.", "The defect's levels aren't settled, since the search for a trapped hole found, as its lowest, one that has at most a quarter of its orbital on any one atom, and whose depth this method can't give. Such a carrier can still be a small polaron that one atom shares with its neighbours. By r²SCAN or r²SCAN+rVV10, with the self-interaction taken out, most that we examined had over two thirds of their orbital on seven atoms.", "What follows is what came out all the same, and none of it is settled. As the Fermi level rises through the gap, the defect's charge goes from +2 to 0, then −2. (+2/0) isn't settled: at a charge of +1, its electron might trap itself in so polar a crystal, and no distortion that would trap it was calculated. Whatever that state's energy, the charges +2 and 0 cross 0.16 eV above the valence-band top and 3.60 eV below the conduction-band bottom. The charge of 0 may not be stable at all, since the state at a charge of +1 may lie lower. (0/−2) lies 3.76 eV above the valence-band top and 0.00 eV below the conduction-band bottom. It takes more than one electron at once (negative U), and there the charge −1 lies 0.48 eV higher.", "At a charge of 0, it has 6 O at 1.93 to 2.01 Å, where Ta had 6 O at 1.88 to 2.11 Å. At a charge of +2, it has 6 O at 1.89 to 2.13 Å, where Ta had 6 O at 1.88 to 2.11 Å, and lies 0.3 Å off the site, and one O atom has moved 1.0 Å off its site, and two O have formed a bond of 1.56 Å. At a charge of −2, it has 6 O at 2.04 to 2.44 Å, where Ta had 6 O at 1.88 to 2.11 Å.", "Formation energy, not settled: −0.14 eV with the Fermi level in mid-gap (−0.47 eV at the valence-band top and −0.15 eV at the conduction-band bottom), under the conditions of growth that favour the defect most, with chemical potentials, counted from the elements at 0 K, of −3.14 eV for Sb and −8.72 eV for Ta, in equilibrium with solid Bi₃SbO₇ from the Materials Project, solid SrSb₂O₆ from the Materials Project and solid Sr₂Sb₂O₇ from the Materials Project. Where the energy is below zero, the defect would form until it had moved the Fermi level.", "At a charge of −2 the defect can capture a hole from the valence-band top, which frees 3.29 eV. Its luminescence isn't settled, since its levels aren't, so these numbers are only for information. The atoms then move, by 3.3 amu^½ Å in mass-weighted distance, and give 1.15 eV to phonons, so the emission peaks at 2.14 eV. Of that relaxation, 0.27 eV is the correction for the cell's size, mostly for the ions' polarisation beyond it. The motion and its forces are only those within the cell. By the forces that set off that motion, the phonons' mean energy is 67 meV, and so the Huang–Rhys factor is 17. That makes the band 0.65 eV wide at half its height in the cold, and 0.70 eV at 300 K. The two states' parabolas cross 1.0 eV up, which is the classical barrier to capture without light. Any error in HSE06's gap passes into these energies. This capture is at the level (−1/−2), 3.29 eV above the valence-band top and 0.48 eV below the conduction-band bottom. That isn't among the levels above, since the state at a charge of −1 misses being stable by 0.48 eV where it comes nearest. In that state, with one unpaired electron and 39% of the atoms' spin on one Sb and one O, it has 6 O at 2.02 to 2.17 Å, where Ta had 6 O at 1.88 to 2.11 Å.", "That near the conduction-band bottom, and at so high a charge, (0/−2) may not lie in the gap at all, given the error of the correction for the cell's size. (0/−2) lies inside r²SCAN's own conduction band, and is in the gap only if it really stays put while that edge moves to HSE06's.", "These further numbers aren't settled. A state at a charge of +1 isn't counted, since a carrier might trap itself more deeply. If it is counted, then by r²SCAN's own states, at +2, +1, 0, −1 and −2, the metastable (+2/+1) lies 0.27 eV above the valence-band top. A carrier in a wide orbital is counted from its band edge there, and moves with it from r²SCAN to HSE06. The energy of a hole in a wide orbital depends on the cell. At its one k-point, the perfect crystal's highest filled level lies 0.03 eV below the valence-band top. At a charge of +1 the search for a trapped hole found one that is bound by 0.56 eV, but only 24% of it lies on its leading atom. The distortion that traps the hole costs 0.76 eV, so that its light would peak at 2.45 eV.", "The chemical potentials rest on energies at 0 K in r²SCAN, by our DFT code, of the elements, the host and any competing phases, each relaxed within its symmetry and searched for lower magnetic states in small cells. Those phases were picked from lists of known and predicted crystals by earlier calculations and learned potentials' estimates, so one may have been missed. Unmeasured cells that seem to be only the host with a little of the guest weren't counted.", "The formation energy depends only on the difference between the two chemical potentials, and other pairs may give the same."], "on HSE06": ["The defect's levels aren't settled, since the search for a trapped hole found, as its lowest, one that has at most a quarter of its orbital on any one atom, and whose depth this method can't give. Such a carrier can still be a small polaron that one atom shares with its neighbours. By r²SCAN or r²SCAN+rVV10, with the self-interaction taken out, most that we examined had over two thirds of their orbital on seven atoms. What follows is what came out all the same, and none of it is settled.", "Our DFT code then relaxed the perfect cell and five of the defect's structures in HSE06, on the same lattice. The perfect cell's atoms moved by up to 0.07 Å, which gained 0.29 eV, and the defect's structures were given the same moves beforehand. The valence-band top and the gap of 3.76 eV are HSE06's by our DFT code for the crystal's own cell, whose atoms were relaxed likewise, but on a k-mesh and with its symmetry kept. That narrowed the gap by 0.01 eV.", "At each structure's end our DFT code searched for a lower electronic state, with the net spin free. The atoms were held in that search, so it can miss a state that is lower only once they have moved. For the states that count it found none more than 0.03 eV lower.", "As the Fermi level rises through the gap, the defect's charge goes from +2 to 0. (+2/0) isn't settled: at a charge of +1, its electron might trap itself in so polar a crystal, and no distortion that would trap it was calculated. Whatever that state's energy, the charges +2 and 0 cross 0.23 eV above the valence-band top and 3.53 eV below the conduction-band bottom. The charge of 0 may not be stable at all, since the state at a charge of +1 may lie lower.", "Counting from the valence-band top, the study from r²SCAN's energies, in HSE06's gap of 3.77 eV on r²SCAN's structure, has (+2/0) unsettled at 0.16 eV; (0/−2) at 3.76 eV.", "At a charge of 0, it has 6 O at 1.93 to 2.01 Å, where Ta had 6 O at 1.87 to 2.09 Å. At a charge of +2, it has 6 O at 1.88 to 2.14 Å, where Ta had 6 O at 1.87 to 2.09 Å, and lies 0.3 Å off the site, and one O atom has moved 1.0 Å off its site, and two O have formed a bond of 1.50 Å.", "At a charge of −2 it can rearrange, but the best such structure that was found misses being stable by 0.00 eV where it comes nearest: it has 6 O at 2.02 to 2.45 Å, where Ta had 6 O at 1.87 to 2.09 Å.", "The defect's own relaxation in HSE06 gained 0.07 eV at +2, 0.01 eV at 0, 0.03 eV at −1 and 0.06 eV at −2.", "These further numbers aren't settled. A state at a charge of +1 isn't counted, since a carrier is held only weakly or loosely, and a distortion that wasn't calculated might trap it. If it is counted, then by HSE06's own states, at +2, +1, 0, −1 and −2, (+2/+1) lies 0.02 eV inside the valence band, and (+1/0) lies 0.47 eV above the valence-band top."], "on DD-RSH-CAM": ["The defect's levels aren't settled, since the search for a trapped hole found, as its lowest, one that has at most a quarter of its orbital on any one atom, and whose depth this method can't give. Such a carrier can still be a small polaron that one atom shares with its neighbours. By r²SCAN or r²SCAN+rVV10, with the self-interaction taken out, most that we examined had over two thirds of their orbital on seven atoms. What follows is what came out all the same, and none of it is settled.", "Our DFT code then relaxed the perfect cell and five of the defect's structures in DD-RSH-CAM, on the same lattice. The perfect cell's atoms moved by up to 0.13 Å, which gained 1.06 eV, and the defect's structures were given the same moves beforehand. The valence-band top and the gap of 4.43 eV are DD-RSH-CAM's by our DFT code for the crystal's own cell, whose atoms were relaxed likewise, but on a k-mesh and with its symmetry kept. That narrowed the gap by 0.03 eV. DD-RSH-CAM's share of exact exchange falls from 100% at short range to 19% at long range, which is the inverse of the crystal's electronic permittivity, and is half way between at 0.3 Å. Where a band edge is made of d levels whose shell isn't full, DD-RSH-CAM's gap can be far too wide: by 1 to 3 eV in the monoxides from MnO to NiO (Liu et al., 2020, J. Phys.: Condens. Matter 32, 015502). In our tests it is 0.7 eV too wide in TiO₂, whose shell is empty, and in LiCoO₂, whose cobalt has no moment, it is 6.5 eV where HSE06 gives 4.2.", "At each structure's end our DFT code searched for a lower electronic state, with the net spin free. The atoms were held in that search, so it can miss a state that is lower only once they have moved. For the states that count it found none more than 0.03 eV lower.", "As the Fermi level rises through the gap, the defect's charge goes from +2 to 0, then −2. (+2/0) isn't settled: at a charge of +1, its electron might trap itself in so polar a crystal, and no distortion that would trap it was calculated. Whatever that state's energy, the charges +2 and 0 cross 0.66 eV above the valence-band top and 3.77 eV below the conduction-band bottom. The charge of 0 may not be stable at all, since the state at a charge of +1 may lie lower. (0/−2) lies 4.29 eV above the valence-band top and 0.14 eV below the conduction-band bottom. It takes more than one electron at once (negative U), and there the charge −1 lies 0.61 eV higher.", "Counting from the valence-band top, the study from r²SCAN's energies, in HSE06's gap of 3.8 eV, has (+2/0) unsettled at 0.16 eV; (0/−2) at 3.76 eV. That puts (0/−2) 0.00 eV below HSE06's conduction-band bottom.", "At a charge of 0, it has 6 O at 1.91 to 2.00 Å, where Ta had 6 O at 1.87 to 2.07 Å. At a charge of +2, it has 6 O at 1.87 to 2.13 Å, where Ta had 6 O at 1.87 to 2.07 Å, and lies 0.3 Å off the site, and one O atom has moved 1.0 Å off its site, and two O have formed a bond of 1.47 Å. At a charge of −2, it has 5 O at 2.00 to 2.36 Å, where Ta had 6 O at 1.87 to 2.07 Å (of which 1 O is now 2.45 Å away).", "The defect's own relaxation in DD-RSH-CAM gained 0.14 eV at +2, 0.01 eV at 0, 0.08 eV at −1 and 0.14 eV at −2.", "That near the conduction-band bottom, and at so high a charge, (0/−2) may not lie in the gap at all, given the error of the correction for the cell's size.", "These further numbers aren't settled. A state at a charge of +1 isn't counted, since a carrier is held only weakly or loosely, and a distortion that wasn't calculated might trap it. If it is counted, then by DD-RSH-CAM's own states, at +2, +1, 0, −1 and −2, (+2/+1) lies 0.41 eV above the valence-band top, and (+1/0) lies 0.91 eV above the valence-band top."]}, "run_times": ["HSE06 single point, with a search for lower states, in our DFT code (112 atoms): 852 s on 8 vCPUs (AMD EPYC).", "HSE06 relaxation, with a search for lower states, in our DFT code, 6 runs (112 atoms): 1,200 to 13,418 s each on 8 vCPUs (AMD EPYC, Intel Xeon).", "HSE06 band edges of the host in our DFT code (28 atoms): 61 s on 16 vCPUs (AMD EPYC).", "HSE06 relaxation of the host's own cell in our DFT code (28 atoms): 318 s on 8 vCPUs (AMD EPYC).", "HSE06 band edges of the host in our DFT code (28 atoms): 111 s on 8 vCPUs (AMD EPYC).", "DD-RSH-CAM single point, with a search for lower states, in our DFT code (112 atoms): 1,713 s on 8 vCPUs (AMD EPYC).", "DD-RSH-CAM relaxation, with a search for lower states, in our DFT code, 6 runs (112 atoms): 2,359 to 13,729 s each on 8 vCPUs (AMD EPYC, Intel Xeon).", "DD-RSH-CAM band edges of the host in our DFT code (28 atoms): 129 s on 16 vCPUs (AMD EPYC).", "DD-RSH-CAM relaxation of the host's own cell in our DFT code (28 atoms): 524 s on 8 vCPUs (AMD EPYC).", "DD-RSH-CAM band edges of the host in our DFT code (28 atoms): 783 s on 8 vCPUs (Intel Xeon)."]}